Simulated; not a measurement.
{"step": "BH3* + F* → BH2* + HF*", "face": "Pt(111)", "about": "Part of a network of reactions for the thermal atomic layer deposition of Pt on itself. The slab was cut from the crystal at rev-vdW-DF2's lattice (a = 3.954 Å), and is 6.8 Å thick, with its lowest 50% of atoms held. In rev-vdW-DF2's tests of this slab with Cl, CO and an adatom, a finer k-mesh than the energies' moved an energy of adsorption by up to 0.02 eV (1.5%), a wider cell (where the site was the same) by 0.03 eV (1.7%), and more held layers by 0.04 eV (2.7%), where the percentages are of those energies' mean size.", "method": "Plane-wave PAW DFT in our DFT code. rev-vdW-DF2 made the structures and vibrations, from starts that learned potentials proposed, and r²SCAN+rVV10, optB88-vdW and RPBE are single points on those structures. optB88-vdW is close kin to rev-vdW-DF2, so their agreement shows little, and RPBE has no dispersion, so it binds large fragments too weakly. A star marks what is adsorbed. Each fragment is alone in its cell on a clean face, where a film that grows is crowded and rough. Energies are electronic, with no zero-point energy unless they say so. The slab is Pt76, with its lowest 38 atoms held, in a cell of 1.29 nm² by 22.5 Å, with a dipole correction. Its k-mesh is 2×2 shifted for structures and 3×3 shifted for energies, which are extrapolated from a Gaussian smearing of 0.2 eV. Each energy had a search for lower electronic states. rev-vdW-DF2's also tested for a magnet, and the other methods have spin only where it found one. Wavenumbers are with the slab held still, so by the reduced mass the stretch of a bond to one of its atoms is too low, by up to about half where that atom is much the lighter. Reactants and products are each at their lowest found, and apart, from runs that aren't among those timed here. Atoms count as bonded within 1.22 times the sum of their covalent radii plus 0.1 Å, and hollows of different stacking aren't told apart.", "search": "The learned potential PET-MAD began 18 scans and 40 guesses with the bonds half made, and refined the lowest, which it also tried at 24 other places. Another learned potential climbed from 32 copies of the lowest tops. DFT tried 2 of the lowest paths, and a lower one may exist. Moves between sites and conformers are taken to be faster than the step. One calculator jumped between all these structures, which is the likely cause of any warning on its trajectory's energy.", "known_errors": ["Against 15 barriers of small molecules on Ru, Rh, Ir and NiAl, derived from measurements (three are those of functionals that match molecular beams, one of them RPBE), the mean absolute error was 0.41 eV (46% of the mean size) in rev-vdW-DF2, 0.50 (55%) in r²SCAN+rVV10, 0.35 (39%) in optB88-vdW and 0.16 (18%) in RPBE. On average rev-vdW-DF2 put the 7 from the gas 0.56 eV (77%) too low, the 5 splittings on the surface 0.29 eV (31%) too low and the 3 recombinations 0.28 eV (22%) too high. In rev-vdW-DF2, 29 differences between them of over 0.2 eV (0.87 on average) were 58% off, and 86% had the right sign. So rev-vdW-DF2 missed our pass mark (0.2 eV and 25%, with differences under 50% off and 85% right in sign). RPBE met it. Trends between faces are barely tested. No measured case had a halogen, a precursor or a large ligand, or was on Mo or a silicide.", "A random 162 steps were searched again on PET-MAD alone, about three times as hard and from another seed. In rev-vdW-DF2 its top was over 0.1 eV lower (about 14% of a typical barrier) in 24, and that much higher in 11. Only 10 of the lower ones were converged saddles that lead to the products, and those were at most 0.5 eV lower.", "As a test of the program alone, VASP made r²SCAN+rVV10 single points on the same structures for 1099 steps of smaller fragments without spin. Its barriers differed from our DFT code's by a mean 0.004 eV (0.6% of their mean size), and by at most 0.03."], "outcome": "On the lowest proposed path DFT couldn't converge this step's saddle, so the barrier is only an estimate, which may be too high or too low. The top is no stationary point: DFT relaxed it with its reacting coordinates held where PET-MAD's path was highest, and with springs on any other bond within the adsorbate that was about to part. ", "reaction_energy_eV": {"rev-vdW-DF2": -0.64, "r²SCAN+rVV10": -0.51, "optB88-vdW": -0.66, "RPBE": -0.86, "range": "0.35 eV, 52% of their mean size (0.15 eV without RPBE)", "signs": "agree"}, "in_rev-vdW-DF2": {"apart": {"BH3*": "B to 3 Pt; H to 1 Pt (×3)", "F*": "F to 1 Pt", "BH2*": "B to 3 Pt; H to 1 Pt (×2)", "HF*": "no bond to the slab"}, "at_the_top": {"bonds_to_the_slab_Å": {"B1–Pt(s)": [2.1, 2.15, 2.15], "H3–Pt(s)": [1.65], "H4–Pt(s)": [1.68], "F5–Pt(s)": [2.14]}, "own_bonds_Å": {"B1–H2": 1.21, "B1–H3": 1.4}, "bader_charge_e": 0.11, "bader_charges_e": {"B1": 1.06, "H2": -0.49, "H3": -0.17, "H4": 0.28, "F5": -0.58}, "work_function_eV": {"clean": 5.95, "with_it": 6.05}, "d_band_centre_of_the_bonded_atoms_when_clean_eV": -2.18, "largest_move_of_a_slab_atom_Å": 0.18, "wavenumbers_cm-1": "565i 114 270 289 362 374 396 507 582 611 701 1181 1236 1877 2514"}}, "notes": ["In rev-vdW-DF2, optB88-vdW, RPBE the top lies below the reactants or the products, so the barrier is only the rise to the higher of those."], "run_times": ["a search for a fragment's poses with the learned potential PET-MAD (80 atoms): 142 s on 16 vCPUs (AMD EPYC).", "a search for a step's saddles with the learned potential PET-MAD (81 atoms): 1,666 s on 16 vCPUs (Intel Xeon).", "rev-vdW-DF2 search for a saddle and its ends in our DFT code, with the learned potential PET-MAD choosing the steps (81 atoms): 3,199 s on 16 vCPUs (AMD EPYC).", "rev-vdW-DF2 relaxation of a slab in our DFT code (76 atoms): 85 s on 16 vCPUs (Intel Xeon).", "rev-vdW-DF2 single point on a slab in our DFT code, with a search for lower electronic states, 3 runs (76 to 81 atoms): 46 to 482 s each on 16 vCPUs (AMD EPYC, Intel Xeon).", "r²SCAN+rVV10 single point on a slab in our DFT code, with a search for lower electronic states, 2 runs (76 to 81 atoms): 181 to 208 s each on 16 vCPUs (AMD EPYC).", "optB88-vdW single point on a slab in our DFT code, with a search for lower electronic states, 2 runs (76 to 81 atoms): 71 to 88 s each on 16 vCPUs (AMD EPYC, Intel Xeon).", "RPBE single point on a slab in our DFT code, with a search for lower electronic states, 2 runs (76 to 81 atoms): 78 to 149 s each on 16 vCPUs (AMD EPYC, Intel Xeon).", "searches for saddles and their ends with a learned potential, and not DFT (81 atoms): 13 s on one shared H100.", "rev-vdW-DF2 force constants of an adsorbate by finite differences in our DFT code (81 atoms): 602 s on 16 vCPUs (AMD EPYC)."]}